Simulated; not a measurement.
{"conductor": "Al (fcc)", "boundary": "Σ37 (750)[001] symmetric tilt boundary", "disorientation_deg": 18.9, "series": ["The resistance of grain boundaries in Al (fcc): symmetric tilt about [001]", "The resistance of the Σ37 (750)[001] symmetric tilt boundary in cubic conductors"], "method": "Landauer transmission at zero bias between two semi-infinite perfect crystals, from plane-wave PAW DFT in our DFT code, in r²SCAN, PBEsol and LAK (the meta-GGA of Lebeda, Aschebrock and Kümmel), all on one structure. The junction's potential comes from a slab of 243 atoms, with about 15 Å or more of each crystal, k-points that span 38 Å or more, a Gaussian smearing of 0.1 eV and no search for lower electronic states. Each crystal's potential comes from a bulk run of its own. The plane waves fade out smoothly around 300 eV in r²SCAN, 300 eV in PBEsol and 570 eV in LAK. The conductance per area, G, is averaged over the electrons' energies at 300 K, with the atoms at rest, and is summed over 438 inequivalent k-points in r²SCAN, which the program refined. With G₁ and G₂ the perfect crystals' ballistic conductances, the specific resistance is 1/G − (1/G₁ + 1/G₂)/2, a formula that takes the arriving electrons' directions to be randomised. 1 fΩ m² is 10⁻¹⁵ Ω m². In r²SCAN, PBEsol and LAK we left out the program's second self-consistent run, at 300 K and on refined k-points.", "structure_found_by": "The clean boundary is flat, ordered and at 0 K. 1,211 trials on interatomic potentials, ranked by the learned potential PET-MAD, proposed its forms. r²SCAN relaxed the best in a periodic bicrystal, whose boundaries are about 14 Å apart, and this is the lowest that ended soundly, or the simplest that ties with it. It was then set between two perfect crystals at r²SCAN's lattice, which were held at the offset of that bicrystal's grains, and r²SCAN relaxed the 27 Å between them again, in a slab with about 7 Å or more of each.", "tests": "On 15 ordered grain boundaries in 11 conductors, 25 Å of each crystal in the slab changed the resistance by at most 0.5%. Relaxing a region about 10 Å thicker around each of those boundaries changed its resistance by at most 2%. As a second code, SIESTA with TBtrans repeated 200 of our smaller ordered boundaries in PBEsol, on the same structures and by the same formula. Of those, 95 had a guest, and 183 were drawn at random. It gave no result on 2 more. Our DFT code's whole resistance differed from SIESTA's by a median 1.3%, and by at most 20%.", "lab_check": "This method missed its lab check. As a share of what measured polycrystals show for each boundary crossed, which is itself uncertain by up to twofold, the median resistance of clean coincidence boundaries was about 90% in Al, 20% in Cu and 20% in Ni. Against less certain measurements it was about 50% in Au and 80% in Mo. Aluminium's coherent twin resisted 9 times as much as in its one measurement, in each of two programs. Earlier studies by this method missed too, as real boundaries in bulk metals resisted more than the calculated ones.", "results": {"r²SCAN": {"specific_resistance_fOhm_m2": 0.378, "conductance_per_fOhm_m2": 0.9071, "perfect_crystal's_ballistic_conductance_per_fOhm_m2": 1.38, "percent_of_channels_reflected": 34.3, "program's_estimate_of_the_k_sum's_error_in_the_conductance_percent": 0.7}, "PBEsol": {"specific_resistance_fOhm_m2": 0.332, "conductance_per_fOhm_m2": 0.9857, "perfect_crystal's_ballistic_conductance_per_fOhm_m2": 1.46, "percent_of_channels_reflected": 32.7, "program's_estimate_of_the_k_sum's_error_in_the_conductance_percent": 0.8}, "LAK": {"specific_resistance_fOhm_m2": 0.389, "conductance_per_fOhm_m2": 0.8865, "perfect_crystal's_ballistic_conductance_per_fOhm_m2": 1.35, "percent_of_channels_reflected": 34.5, "program's_estimate_of_the_k_sum's_error_in_the_conductance_percent": 0.7}}, "range_across_methods_as_percent_of_their_mean": 15.6, "resistivity_that_one_such_boundary_across_a_line_every_10_nm_would_add_uOhm_cm": {"r²SCAN": 3.78, "PBEsol": 3.32, "LAK": 3.89}, "copper_calculated_likewise": {"boundary": "Σ37 (750)[001] symmetric tilt boundary", "specific_resistance_fOhm_m2": {"r²SCAN": 0.0943, "PBEsol": 0.0932, "LAK": 0.0964}, "this_boundary's_over_that": {"r²SCAN": 4.0, "PBEsol": 3.6, "LAK": 4.0}}, "the_boundary": {"about": "In r²SCAN, for the clean boundary in the periodic bicrystal. A bond joins atoms within 3.41 Å. An atom is disturbed if its neighbours lie, as a root mean square, over a tenth of the shortest bond from their places in either grain.", "lattice_constants_A": [3.995, 3.995, 3.995], "energy_J_m2": 0.578, "excess_volume_A3_per_A2": 0.32, "repeat's_area_A2": 68.6, "the_boundary's_plane_is": "a mirror", "disturbed_atoms_per_nm2": 18.9, "net_bonds_missing_per_nm2": 8.7, "shortest_distances_A": {"bicrystal": {"Al–Al": 2.52}, "bulk": {"Al–Al": 2.82}}}, "its_electrons": {"method": "r²SCAN", "percent_reflected_at_0.15_eV_below_the_Fermi_level_at_it_and_0.15_eV_above": [33, 34, 34]}, "structure": {"repeat_in_the_plane_A": [[3.9947, 0.0, 0.0], [0.0, 17.1817, 0.0]], "lower_crystal": {"fills_the_heights_below_A": 0.973, "vectors_A": [[-3.9947, 0.0, 0.0], [0.0, -17.1817, 0.0], [1.9973, -7.1977, 0.2322]], "atoms_A": [["Al", 1.997, 0.0, 7.126]]}, "atoms_between_A": [["Al", 1.997, 15.327, 1.087], ["Al", 0.0, 8.115, 1.329], ["Al", 1.997, 0.926, 1.564], ["Al", 0.0, 10.9, 1.789], ["Al", 1.997, 3.708, 2.027], ["Al", 0.0, 13.692, 2.242], ["Al", 1.997, 6.486, 2.488], ["Al", 0.0, 16.482, 2.709], ["Al", 1.997, 9.264, 2.942], ["Al", 0.0, 2.084, 3.184], ["Al", 1.997, 12.058, 3.394], ["Al", 0.0, 4.862, 3.651], ["Al", 1.997, 14.854, 3.855], ["Al", 0.0, 7.637, 4.109], ["Al", 1.997, 0.46, 4.336], ["Al", 0.0, 10.422, 4.551], ["Al", 1.997, 3.241, 4.816], ["Al", 0.0, 13.227, 4.999], ["Al", 1.997, 6.013, 5.283], ["Al", 0.0, 16.019, 5.482], ["Al", 1.997, 8.788, 5.722], ["Al", 0.0, 1.621, 5.968], ["Al", 1.997, 11.593, 6.145], ["Al", 0.0, 4.402, 6.457], ["Al", 1.997, 14.4, 6.622], ["Al", 0.0, 7.161, 6.914], ["Al", 1.997, -0.006, 7.119], ["Al", 0.0, 9.95, 7.314], ["Al", 1.997, 2.791, 7.598], ["Al", 0.0, 12.778, 7.734], ["Al", 1.997, 5.552, 8.113], ["Al", 0.0, 15.561, 8.273], ["Al", 1.997, 8.313, 8.52], ["Al", 0.0, 1.162, 8.742], ["Al", 1.997, 11.129, 8.875], ["Al", 0.0, 3.956, 9.284], ["Al", 1.997, 13.952, 9.398], ["Al", 0.0, 6.693, 9.757], ["Al", 1.997, 16.709, 9.915], ["Al", 0.0, 9.464, 10.075], ["Al", 1.997, 2.344, 10.349], ["Al", 0.0, 12.336, 10.419], ["Al", 1.997, 5.103, 10.997], ["Al", 0.0, 15.1, 11.1], ["Al", 1.997, 7.823, 11.364], ["Al", 0.0, 0.673, 11.507], ["Al", 1.997, 10.66, 11.565], ["Al", 0.0, 3.538, 12.153], ["Al", 1.997, 13.529, 12.222], ["Al", 0.0, 6.191, 12.768], ["Al", 1.997, 16.182, 12.804], ["Al", 0.0, 9.026, 12.848], ["Al", 1.997, 1.876, 12.979], ["Al", 0.0, 11.877, 12.994], ["Al", 1.997, 4.506, 14.252], ["Al", 0.0, 14.503, 14.252], ["Al", 1.997, 7.511, 14.252], ["Al", 0.0, 0.312, 14.252], ["Al", 1.997, 10.388, 14.252], ["Al", 0.0, 11.877, 15.51], ["Al", 1.997, 1.876, 15.525], ["Al", 0.0, 9.026, 15.655], ["Al", 1.997, 16.182, 15.7], ["Al", 0.0, 6.191, 15.736], ["Al", 1.997, 13.529, 16.282], ["Al", 0.0, 3.538, 16.35], ["Al", 1.997, 10.66, 16.938], ["Al", 0.0, 0.673, 16.997], ["Al", 1.997, 7.823, 17.14], ["Al", 0.0, 15.1, 17.404], ["Al", 1.997, 5.103, 17.506], ["Al", 0.0, 12.336, 18.084], ["Al", 1.997, 2.344, 18.155], ["Al", 0.0, 9.464, 18.428], ["Al", 1.997, 16.709, 18.589], ["Al", 0.0, 6.693, 18.746], ["Al", 1.997, 13.952, 19.106], ["Al", 0.0, 3.956, 19.219], ["Al", 1.997, 11.129, 19.628], ["Al", 0.0, 1.162, 19.762], ["Al", 1.997, 8.313, 19.983], ["Al", 0.0, 15.561, 20.23], ["Al", 1.997, 5.552, 20.39], ["Al", 0.0, 12.778, 20.769], ["Al", 1.997, 2.791, 20.906], ["Al", 0.0, 9.95, 21.19], ["Al", 1.997, -0.006, 21.385], ["Al", 0.0, 7.161, 21.59], ["Al", 1.997, 14.4, 21.882], ["Al", 0.0, 4.402, 22.047], ["Al", 1.997, 11.593, 22.358], ["Al", 0.0, 1.621, 22.536], ["Al", 1.997, 8.788, 22.782], ["Al", 0.0, 16.019, 23.021], ["Al", 1.997, 6.013, 23.22], ["Al", 0.0, 13.227, 23.504], ["Al", 1.997, 3.241, 23.688], ["Al", 0.0, 10.422, 23.953], ["Al", 1.997, 0.46, 24.168], ["Al", 0.0, 7.637, 24.394], ["Al", 1.997, 14.854, 24.648], ["Al", 0.0, 4.862, 24.853], ["Al", 1.997, 12.058, 25.11], ["Al", 0.0, 2.084, 25.319], ["Al", 1.997, 9.264, 25.562], ["Al", 0.0, 16.482, 25.795], ["Al", 1.997, 6.486, 26.016], ["Al", 0.0, 13.692, 26.261], ["Al", 1.997, 3.708, 26.477], ["Al", 0.0, 10.9, 26.714], ["Al", 1.997, 0.926, 26.939], ["Al", 0.0, 8.115, 27.175], ["Al", 1.997, 15.327, 27.417]], "upper_crystal": {"fills_the_heights_above_A": 27.531, "vectors_A": [[3.9947, 0.0, 0.0], [0.0, 17.1817, 0.0], [-1.9973, 7.1977, 0.2322]], "atoms_A": [["Al", 1.997, 0.0, 21.378]]}}, "run_times": ["r²SCAN relaxation between two leads, in our DFT code (173 atoms): 47 s on 32 vCPUs (AMD EPYC).", "r²SCAN transmission in our DFT code (243 atoms): 987 s on 32 vCPUs (AMD EPYC).", "PBEsol transmission in our DFT code (243 atoms): 811 s on 32 vCPUs (AMD EPYC).", "LAK transmission in our DFT code (243 atoms): 2,037 s on 32 vCPUs (Intel Xeon)."]}